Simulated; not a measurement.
{"formula": "Ag2MoI4O14", "space_group": "C2/c", "property": "formation and cohesive energy", "units": {"formation energy": "eV per atom", "cohesive energy": "eV per atom"}, "notes": ["The measured volume is a single paper's, mostly at room temperature, and other papers' can differ from it by 1 or 2%.", "These energies are for 0 K, without zero-point motion, and without spin–orbit coupling unless their method names it.", "The starting structure is a measured one from the Crystallography Open Database, with 42 atoms in the primitive cell.", "The ground states with a U are in PBE+U (U = 4.38 eV on Mo).", "A method without structure_from relaxed the crystal itself. Its time sums all of its runs on this crystal, with any search of magnetic orders. A method with structure_from starts from that ground state, whose runs its time leaves out, and so does one with relaxed_again_from, which then relaxes the crystal by its own method. Runs on elements and free atoms, which many crystals share, are mostly left out too. Machines differ, so like runs' times can differ severalfold. K-points are counted before symmetry."], "calculated": {"the local density approximation": [{"method": "LDA", "program": "our DFT code", "notes": ["Its PAW files were made for PBE, and in tests two programs' LDA formation energies typically differed by 0.01 eV per atom, and by 0.02 in oxides."], "values": {"formation energy": -0.853}, "volume_above_measured_percent": -10.7, "vCPU_hours": 0.57, "longest_run": "Our DFT code, LDA single point (42 atoms, 15 k-points, spin-polarised): 91 s on 4 vCPUs (Intel Xeon)"}], "GGAs": [{"method": "BLYP", "program": "our DFT code", "values": {"formation energy": -0.541}, "volume_above_measured_percent": 16.7, "vCPU_hours": 0.55, "longest_run": "Our DFT code, BLYP single point (42 atoms, 15 k-points, spin-polarised): 94 s on 4 vCPUs (Intel Xeon)"}, {"method": "PBE", "program": "VASP 6.6.1", "values": {"formation energy": -0.578}, "volume_above_measured_percent": 6.5}, {"method": "PBE", "program": "our DFT code", "values": {"formation energy": -0.561}, "volume_above_measured_percent": 6.2, "vCPU_hours": 0.77, "longest_run": "Our DFT code, PBE single point (42 atoms, 15 k-points, spin-polarised): 97 s on 4 vCPUs (Intel Xeon)"}, {"method": "PBEsol", "program": "our DFT code", "values": {"formation energy": -0.636}, "volume_above_measured_percent": -4.8, "vCPU_hours": 0.49, "longest_run": "Our DFT code, PBEsol single point (42 atoms, 15 k-points, spin-polarised): 98 s on 4 vCPUs (Intel Xeon)"}, {"method": "PBEsol", "program": "VASP 6.6.1", "values": {"formation energy": -0.654}, "volume_above_measured_percent": -4.8}, {"method": "revPBE", "program": "our DFT code", "values": {"formation energy": -0.432}, "volume_above_measured_percent": 22.4, "vCPU_hours": 0.55, "longest_run": "Our DFT code, revPBE single point (42 atoms, 15 k-points, spin-polarised): 97 s on 4 vCPUs (Intel Xeon)"}, {"method": "RPBE", "program": "our DFT code", "caution": "Some of these results are doubtful; see the notes after them.", "values": {"formation energy": -0.438}, "volume_above_measured_percent": 43.9, "vCPU_hours": 0.81, "longest_run": "Our DFT code, RPBE single point (42 atoms, 15 k-points, spin-polarised): 96 s on 4 vCPUs (Intel Xeon)", "notes_on_the_results": {"notes": ["Its relaxation moved far from the starting structure, so its bonding may differ from the real crystal's."]}}], "GGAs with dispersion forces": [{"method": "BEEF-vdW", "program": "VASP 6.6.1", "values": {"formation energy": -0.59}, "volume_above_measured_percent": 12.3}, {"method": "optB86b-vdW", "program": "VASP 6.6.1", "values": {"formation energy": -0.696}, "volume_above_measured_percent": -3.0}, {"method": "optB88-vdW", "program": "VASP 6.6.1", "values": {"formation energy": -0.731}, "volume_above_measured_percent": -1.1}, {"method": "PBE+D3", "program": "our DFT code", "values": {"formation energy": -0.604}, "volume_above_measured_percent": -0.5, "vCPU_hours": 0.52, "longest_run": "Our DFT code, PBE+D3 single point (42 atoms, 15 k-points, spin-polarised): 99 s on 4 vCPUs (Intel Xeon)"}, {"method": "rev-vdW-DF2", "program": "VASP 6.6.1", "values": {"formation energy": -0.684}, "volume_above_measured_percent": -2.3}, {"method": "revPBE+D3", "program": "our DFT code", "values": {"formation energy": -0.517}, "volume_above_measured_percent": 0.6, "vCPU_hours": 0.82, "longest_run": "Our DFT code, revPBE+D3 single point (42 atoms, 15 k-points, spin-polarised): 97 s on 4 vCPUs (Intel Xeon)"}, {"method": "rVV10", "program": "VASP 6.6.1", "values": {"formation energy": -0.721}, "volume_above_measured_percent": 0.5}, {"method": "vdW-DF-cx", "program": "VASP 6.6.1", "values": {"formation energy": -0.652}, "volume_above_measured_percent": -4.7}, {"method": "vdW-DF2", "program": "VASP 6.6.1", "values": {"formation energy": -0.732}, "volume_above_measured_percent": 10.7}, {"method": "vdW-DF3-opt2", "program": "VASP 6.6.1", "values": {"formation energy": -0.719}, "volume_above_measured_percent": -3.6}], "meta-GGAs": [{"method": "LAK", "program": "VASP 6.6.1", "values": {"formation energy": -0.747}, "volume_above_measured_percent": 4.5}, {"method": "MS2", "program": "VASP 6.6.1", "values": {"formation energy": -0.612}, "volume_above_measured_percent": -1.6}, {"method": "revTPSS", "program": "VASP 6.6.1", "notes": ["In our tests this functional took one or more elements, which it isn't run on, to energies that seem too low by over 0.1 eV per atom. A compound could do the same."], "values": {"formation energy": -0.541}, "volume_above_measured_percent": -2.0}, {"method": "r²SCAN", "program": "our DFT code", "values": {"formation energy": -0.626, "cohesive energy": 3.3}, "volume_above_measured_percent": -0.3, "vCPU_hours": 0.93, "longest_run": "Our DFT code, r²SCAN single point with band energies (42 atoms, 15 k-points, bands at 64 k-points): 1.9 min on 16 vCPUs (Intel Xeon)"}, {"method": "r²SCAN", "program": "VASP 6.6.1", "values": {"formation energy": -0.657, "cohesive energy": 3.31}, "volume_above_measured_percent": -0.5}, {"method": "r²SCAN+D3", "program": "our DFT code", "values": {"formation energy": -0.648}, "volume_above_measured_percent": -2.7, "vCPU_hours": 0.58, "longest_run": "Our DFT code, r²SCAN+D3 relaxation (42 atoms, 15 k-points, 13 steps): 30 s on 16 vCPUs (AMD EPYC)"}, {"method": "r²SCAN+D4", "program": "our DFT code", "values": {"formation energy": -0.666}, "volume_above_measured_percent": -2.9, "vCPU_hours": 0.68, "longest_run": "Our DFT code, r²SCAN+D4 relaxation (42 atoms, 80 k-points, 2 steps): 51 s on 16 vCPUs (Intel Xeon)"}, {"method": "r²SCAN+rVV10", "program": "our DFT code", "values": {"formation energy": -0.679, "cohesive energy": 3.44}, "volume_above_measured_percent": -4.2, "vCPU_hours": 0.77, "longest_run": "Our DFT code, r²SCAN+rVV10 single point with band energies (42 atoms, 15 k-points, bands at 64 k-points): 53 s on 16 vCPUs (Intel Xeon)"}, {"method": "SCAN", "program": "VASP 6.6.1", "values": {"formation energy": -0.679}, "volume_above_measured_percent": -1.9}, {"method": "r²SCAN+rVV10, corrected for spin–orbit coupling", "program": "our DFT code", "structure_from": "r²SCAN+rVV10", "spin_orbit_shift_from": {"formation energy": "r²SCAN+rVV10+SOC in our DFT code"}, "values": {"formation energy": -0.666}, "vCPU_hours": 0.16, "longest_run": "Our DFT code, r²SCAN+rVV10+SOC single point with band energies (42 atoms, 12 k-points, bands at 11 k-points): 35 s on 16 vCPUs (AMD EPYC)"}, {"method": "r²SCAN, corrected for spin–orbit coupling", "program": "our DFT code", "structure_from": "r²SCAN", "spin_orbit_shift_from": {"formation energy": "r²SCAN+SOC in our DFT code"}, "values": {"formation energy": -0.613}, "vCPU_hours": 0.15, "longest_run": "Our DFT code, r²SCAN+SOC single point with band energies (42 atoms, 12 k-points, bands at 12 k-points): 33 s on 16 vCPUs (AMD EPYC)"}], "functionals with a Hubbard U": [{"method": "PBE+U", "program": "our DFT code", "is_fitted_to_such_measurements": true, "notes": ["The reference energies of O₂, F₂, Cl₂ and each metal with a U, and most values of U, were fitted to measured formation enthalpies, which may have included this crystal's."], "values": {"formation energy": -0.83}, "volume_above_measured_percent": 6.3, "vCPU_hours": 0.69, "longest_run": "Our DFT code, PBE+U single point with band energies (42 atoms, 60 k-points, bands at 52 k-points): 56 s on 16 vCPUs (Intel Xeon)"}], "hybrid functionals": [{"method": "B3LYP", "program": "our DFT code", "values": {"formation energy": -0.523}, "volume_above_measured_percent": 11.8, "vCPU_hours": 2.5, "longest_run": "Our DFT code, B3LYP relaxation (42 atoms, 12 k-points, 12 steps): 4.9 min on 16 vCPUs (AMD EPYC)"}, {"method": "HSE06", "program": "our DFT code", "values": {"formation energy": -0.492}, "volume_above_measured_percent": 4.1, "vCPU_hours": 2.4, "longest_run": "Our DFT code, HSE06 relaxation (42 atoms, 12 k-points, 10 steps): 3.3 min on 16 vCPUs (AMD EPYC)"}, {"method": "HSE06", "program": "VASP 6.6.1", "values": {"formation energy": -0.519}, "volume_above_measured_percent": 3.7}, {"method": "HSE06+D3", "program": "our DFT code", "values": {"formation energy": -0.515}, "volume_above_measured_percent": -2.9, "vCPU_hours": 1.9, "longest_run": "Our DFT code, HSE06+D3 relaxation (42 atoms, 12 k-points, 11 steps): 3.1 min on 16 vCPUs (AMD EPYC)"}, {"method": "HSEsol", "program": "our DFT code", "values": {"formation energy": -0.555}, "volume_above_measured_percent": -3.9, "vCPU_hours": 8.9, "longest_run": "Our DFT code, HSEsol relaxation (42 atoms, 12 k-points, 10 steps): 27 min on 16 vCPUs (AMD EPYC)"}, {"method": "PBE0", "program": "our DFT code", "values": {"formation energy": -0.499}, "volume_above_measured_percent": 3.8, "vCPU_hours": 2.4, "longest_run": "Our DFT code, PBE0 relaxation (42 atoms, 12 k-points, 10 steps): 3.4 min on 16 vCPUs (AMD EPYC)"}, {"method": "r²SCAN0", "program": "our DFT code", "values": {"formation energy": -0.542}, "volume_above_measured_percent": -0.6, "vCPU_hours": 2.3, "longest_run": "Our DFT code, r²SCAN0 relaxation (42 atoms, 12 k-points, 10 steps): 3.5 min on 16 vCPUs (AMD EPYC)"}, {"method": "r²SCANh", "program": "our DFT code", "values": {"formation energy": -0.59}, "volume_above_measured_percent": -0.3, "vCPU_hours": 1.8, "longest_run": "Our DFT code, r²SCANh relaxation (42 atoms, 12 k-points, 7 steps): 2.5 min on 16 vCPUs (AMD EPYC)"}, {"method": "HSE06, corrected for spin–orbit coupling", "program": "our DFT code", "structure_from": "HSE06", "spin_orbit_shift_from": {"formation energy": "r²SCAN+SOC in our DFT code"}, "values": {"formation energy": -0.478}, "vCPU_hours": 1.7, "longest_run": "Our DFT code, HSE06+SOC single point with band energies (42 atoms, 9 k-points, bands at 3 k-points): 12 min on 8 vCPUs (AMD EPYC)"}]}, "without_a_value": [{"methods": ["AM05 in VASP"], "why": "It ran, and gave no value of this that we count. Its report says: Elemental O couldn't be calculated in AM05, so there is no formation energy."}, {"methods": ["r²SCAN in ABINIT"]}, {"methods": ["r²SCAN-L in VASP"], "why": "Our set-up doesn't run it."}, {"methods": ["OFR2 in VASP"], "why": "Our set-up doesn't run it."}]}